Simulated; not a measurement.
{"formula": "BaRhAsO6", "space_group": "P312", "property": "magnetic ordering temperature, exchange couplings and magnons", "method": {"name": "r²SCAN fit to collinear orders' energies, with a classical Monte Carlo", "program": "The DFT code and UppASD 6.0.2", "known_error": "On insulators in our tests, it came within a quarter of the measured ordering temperature for 8 of 17, and was mostly too high."}, "notes": ["These values belong to the calculated collinear order, which may well not be the real one, and another order would have others.", "The couplings are from the energies of collinear orders, with the relaxed crystal held. 16 runs were made, in cells of up to 36 atoms. The k-meshes have 36 to 108 points.", "The model leaves out anisotropy, which can hold a collinear order against a small gain.", "The Curie–Weiss temperature is much rougher than an ordering temperature, and can have the wrong sign where couplings compete.", "A coupling's neighbours are the number of such pairs that an atom of its first site has, on average.", "With the same couplings, quantum spins S would have mean-field and Curie–Weiss temperatures (S + 1)/S times as large as these classical ones.", "The remaining notes are on the crystal's structure and ground state.", "r²SCAN can choose the wrong magnetic order, or give one to a crystal that really has none."], "caution": "Some of these results are doubtful; see the notes after them.", "values": {"neel_temperature_K": null, "mean_field_temperature_K": null, "curie_weiss_temperature_K": -25, "model_keeps_the_order": false, "magnon_bandwidth_meV": null, "mean_spins_with_what_they_induce_μB": {"Rh": 2.0}, "chief_couplings": [{"pair": "Rh–Rh", "distance_Å": 5.07, "neighbours": 6, "spins": "67% opposed", "J_meV": -0.47}, {"pair": "Rh–Rh", "distance_Å": 7.69, "neighbours": 6, "spins": "67% opposed", "J_meV": -0.52}, {"pair": "Rh–Rh", "distance_Å": 8.78, "neighbours": 6, "spins": "67% opposed", "J_meV": -0.08}]}, "structure": {"cell": {"a": 5.068, "c": 5.78}, "sites": [["Ba", "1a", 0, 0, 0], ["Rh", "1d", "1/3", "2/3", 0.5], ["As", "1f", "2/3", "1/3", 0.5], ["O", "6l", 0.3978, 0.016, 0.315]], "relaxed_in": "r²SCAN", "starting_structure": "a calculated one from the Alexandria database"}, "ground_state": {"method": "r²SCAN", "program": "dft", "energy_above_hull_meV_per_atom": 96, "magnetic_order": "antiferromagnetic"}, "notes_on_the_results": {"notes": ["They are fitted to E = −Σ J e·e over pairs of unit vectors, so a positive J favours parallel spins. There are 5 couplings, out to 8.8 Å, which take in those of longer bonds. Of the couplings, 2 are too small to tell from none, and taken as none. The fit misses the energies by 0.10 meV per spin, where those energies span 4.6 meV per spin. So large a misfit could hide weak couplings that matter, so the results are rough.", "All of one atom's couplings add up to: Rh +2.15 meV. In such a sum each counts as positive where it favours this order. In the model, parallel spins lie 4.3 meV per spin above this order, with the structure held.", "Cooled in UppASD, the model ends in a spiral or canted state, 0.95 meV per spin below this order. That gain is 46.9% of the cooled state's energy. In that state the Rh–Rh pairs at 5.07 Å that are parallel in this order have a mean cosine of −0.50, and the Rh–Rh pairs at 7.69 Å that are parallel in this order have a mean cosine of −1.00.", "In a classical Monte Carlo (UppASD) the cooled state orders at 11 K, against 16 K in mean field. Since that state isn't the collinear order that was calculated, neither of its temperatures is given as a value.", "The remaining notes are on the crystal's structure and ground state.", "Without a U, the gap in r²SCAN of a compound with moments on an open d shell can be several times too narrow.", "The ground state leaves out spin–orbit coupling, which is strong on Rh, and can change or remove the moments, and with them the order and any gap."]}, "run_times": {"this_property": ["r²SCAN single point, 14 runs (spin-polarised): from 11 s (18 atoms, 80 k-points) to 29 s (36 atoms, 36 k-points) on 16 vCPUs (AMD EPYC), summing to 4.6 min.", "r²SCAN single point, 2 runs (18 atoms, 108 k-points, spin-polarised): 33 to 39 s each on 4 vCPUs (Intel Xeon).", "UppASD, classical Heisenberg Monte Carlo temperature scan with the model's ground state (2 spins and 18 couplings per cell, supercells of some thousands of spins): 31 s on 16 vCPUs (AMD EPYC).", "Together these used 87 vCPU-minutes."]}}